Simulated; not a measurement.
{"formula": "C4H2O4", "space_group": "P2_1/m", "property": "effective masses", "method": {"name": "r²SCAN+rVV10 without spin–orbit coupling or phonons, as the bare bands' conductivity masses, averaged over each edge's carriers at 300 K", "program": "The DFT code and BoltzTraP2 26.3.1", "known_error": "We have no test on crystals of molecules, whose masses depend strongly on the functional, and whose real carriers often hop as small polarons."}, "notes": ["A carrier's mass is the harmonic mean over directions.", "The distance to the next band is the least at one k-point, among the states within 0.1 eV of the edge.", "Coordinates of k are in the reciprocal axes of the conventional cell.", "The remaining notes are on the crystal's structure and ground state.", "In a crystal of molecules, the gap in r²SCAN+rVV10 was typically 35 to 45% narrower than by G₀W₀ in our tests."], "structure": {"cell": {"a": 6.055, "b": 5.09, "c": 6.069, "beta": 90.06}, "sites": [["C", "2e", 0.0788, 0.25, 0.1866], ["C", "2e", 0.1785, 0.25, 0.4112], ["C", "2e", 0.3015, 0.25, 0.095], ["C", "2e", 0.3959, 0.25, 0.3092], ["H", "2e", 0.2673, 0.25, 0.7779], ["H", "2e", 0.7149, 0.25, 0.2721], ["O", "2e", 0.1051, 0.25, 0.601], ["O", "2e", 0.3875, 0.25, 0.902], ["O", "2e", 0.5909, 0.25, 0.3922], ["O", "2e", 0.8904, 0.25, 0.1087]], "relaxed_in": "r²SCAN+rVV10", "starting_structure": "a calculated one from the Materials Project"}, "values": {"electron_mass_mₑ": 1.6, "electron_masses_by_direction_mₑ": {"at 6° from the normal to the ab plane": 1.3, "at 6° from a": 1.6, "along b": 2.3}, "electron_density_of_states_mass_mₑ": 2.8, "effective_density_of_conduction_states_at_300_K_per_cm3": 1.2e+20, "conduction_bottom_at": "zone-boundary point k = (0.5, 0, −0.5)", "distance_to_the_next_conduction_band_eV": 0.0, "hole_mass_mₑ": 1.3, "hole_masses_by_direction_mₑ": {"at 22° from [10−1]": 0.9, "at 22° from [101]": 0.93, "along b": 5.3}, "hole_density_of_states_mass_mₑ": 2.5, "effective_density_of_valence_states_at_300_K_per_cm3": 9.9e+19, "valence_top_at": "zone-boundary point k = (0.5, 0.5, −0.5)", "distance_to_the_next_valence_band_eV": 0.0}, "ground_state": {"method": "r²SCAN+rVV10", "program": "dft", "energy_above_hull_meV_per_atom": 303, "magnetic_order": "none"}, "notes_on_the_results": {"notes": ["Two bands meet at the conduction bottom, to within 5 meV.", "Two bands meet at the valence top, to within 5 meV."]}, "run_times": {"this_property": ["r²SCAN+rVV10 single point with band energies, 5 runs (20 atoms, 48 k-points): from 8 s (bands at 262 k-points) to 17 s (bands at 320 k-points) on 16 vCPUs (Intel Xeon), summing to 58 s.", "r²SCAN+rVV10 single point with band energies (20 atoms, 48 k-points, bands at 2 k-points): 10 s on 4 vCPUs (Intel Xeon).", "BoltzTraP2, band interpolation and Boltzmann transport (20 atoms, 6 bands, 600 irreducible k-points): 6 s on 4 vCPUs (AMD EPYC).", "Together these used 17 vCPU-minutes."]}}